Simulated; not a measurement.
{"formula": "Ba2GaMoO6", "space_group": "I4/mmm", "property": "magnetic ordering temperature, exchange couplings and magnons", "method": {"name": "r²SCAN+U (U = 2.7 eV on Mo) fit to collinear orders' energies, with a classical Monte Carlo", "program": "The DFT code and UppASD 6.0.2", "known_error": "On oxides and fluorides with a U it was mostly too low, and came within a quarter of the measured ordering temperature for 7 of 9 in our first test but only 1 of 11 in a second, where it gave 0.1 to 2 times the measured one, and it was far too high for a ferromagnetic iodide."}, "notes": ["The couplings are from the energies of collinear orders, with the relaxed crystal held. 14 runs were made, in cells of up to 40 atoms. The k-meshes have 16 to 36 points.", "The Curie–Weiss temperature is much rougher than an ordering temperature, and can have the wrong sign where couplings compete.", "A coupling's neighbours are the number of such pairs that an atom of its first site has, on average.", "With the same couplings, quantum spins S would have mean-field and Curie–Weiss temperatures (S + 1)/S times as large as these classical ones.", "With a U the couplings and magnons may still be too strong. Classical spins order too low, which can hide that in the temperature.", "The remaining notes are on the crystal's structure and ground state.", "The gap in r²SCAN+U may be too narrow, but a U on Mo or W can also open a gap in a crystal that is really a metal.", "r²SCAN+U can choose the wrong magnetic order, or give one to a crystal that really has none.", "A U can give moments to a compound with one d electron that really has none, as it does the metal SrVO₃, and VO₂, whose ions really pair."], "caution": "Some of these results are doubtful; see the notes after them.", "values": {"neel_temperature_K": 20, "mean_field_temperature_K": 48, "curie_weiss_temperature_K": -48, "model_keeps_the_order": true, "magnon_bandwidth_meV": 25, "fastest_magnon_speed_km_per_s": 15, "mean_spins_with_what_they_induce_μB": {"Mo": 1.0}, "chief_couplings": [{"pair": "Mo–Mo", "distance_Å": 5.71, "neighbours": 4, "spins": "opposed", "J_meV": -3.1}, {"pair": "Mo–Mo", "distance_Å": 8.07, "neighbours": 4, "spins": "parallel", "J_meV": -0.03}]}, "structure": {"cell": {"a": 5.707, "c": 7.96}, "sites": [["Ba", "4d", 0, 0.5, 0.25], ["Ga", "2a", 0, 0, 0], ["Mo", "2b", 0, 0, 0.5], ["O", "4e", 0, 0, 0.2602], ["O", "8h", 0.248, 0.248, 0]], "relaxed_in": "r²SCAN+U (U = 2.7 eV on Mo)", "starting_structure": "a calculated one from the Alexandria database"}, "ground_state": {"method": "r²SCAN+U", "program": "dft", "energy_above_hull_meV_per_atom": 42, "magnetic_order": "antiferromagnetic"}, "notes_on_the_results": {"notes": ["They are fitted to E = −Σ J e·e over pairs of unit vectors, so a positive J favours parallel spins. There are 4 couplings, out to 8.1 Å, which take in those of longer bonds. Of the couplings, 2 are too small to tell from none, and taken as none. The fit misses the energies by 0.04 meV per spin, where those energies span 12 meV per spin.", "All of one atom's couplings add up to: Mo +12.3 meV. In such a sum each counts as positive where it favours this order. In the model, parallel spins lie 12 meV per spin above this order, with the structure held.", "In the model this order is stable against every small turn, so no spiral, canting or other order lies lower.", "In one direction its order has next to no stiffness, since its layers or chains are hardly coupled or since couplings cancel, and a lone layer or chain of such spins never quite orders. So the Monte Carlo's figure is only an estimate: the temperature at which the order spreads across the finite sample that was simulated, or across one of its layers. Whether and where the real crystal orders would depend on its anisotropy and on quantum fluctuations, which are left out.", "The magnons are from linear spin-wave theory without anisotropy. The long waves' speed in the slowest direction couldn't be settled."]}, "run_times": {"this_property": ["r²SCAN+U single point, 14 runs (spin-polarised): from 14 s (20 atoms, 36 k-points) to 51 s (40 atoms, 16 k-points) on 4 vCPUs (AMD EPYC), summing to 6.9 min.", "UppASD, classical Heisenberg Monte Carlo temperature scan with the model's ground state and spin waves (2 spins and 8 couplings per cell, supercells of some thousands of spins): 39 s on 16 vCPUs (AMD EPYC).", "Together these used 38 vCPU-minutes."]}}